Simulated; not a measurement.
{"formula": "KCuSe", "space_group": "P6_3/mmc", "property": "effective masses", "method": {"name": "r²SCAN without spin–orbit coupling or phonons, as the bare bands' conductivity masses, averaged over each edge's carriers at 300 K", "program": "The DFT code and BoltzTraP2 26.3.1"}, "notes": ["A carrier's mass is the harmonic mean over directions.", "The distance to the next band is the least at one k-point, among the states within 0.1 eV of the edge.", "Spin–orbit coupling splits a degenerate valence top, and can make the holes' density-of-states mass lighter.", "The remaining notes are on the crystal's structure and ground state.", "A real form can lie above another if it is made at high pressure or temperature. DFT can also misrank two forms, as r²SCAN puts rutile above anatase, and hcp Co above bcc.", "r²SCAN puts Cu's and Ag's filled d levels too high, so such a compound's gap is typically 0.6 to 1.1 eV too narrow, and can close."], "caution": "Some of these results are doubtful; see the notes after them.", "values": {"electron_mass_mₑ": 0.14, "electron_masses_by_direction_mₑ": {"in the ab plane": 0.1, "along c": 0.46}, "electron_density_of_states_mass_mₑ": 0.16, "effective_density_of_conduction_states_at_300_K_per_cm3": 1.6e+18, "conduction_bottom_at": "Γ", "distance_to_the_next_conduction_band_eV": 0.82, "hole_mass_mₑ": 0.5, "hole_masses_by_direction_mₑ": {"in the ab plane": 0.34, "along c": 10}, "hole_density_of_states_mass_mₑ": 1.5, "effective_density_of_valence_states_at_300_K_per_cm3": 4.4e+19, "valence_top_at": "Γ", "distance_to_the_next_valence_band_eV": 0.0}, "structure": {"cell": {"a": 4.157, "c": 9.654}, "sites": [["K", "2a", 0, 0, 0], ["Cu", "2c", "1/3", "2/3", 0.25], ["Se", "2d", "1/3", "2/3", 0.75]], "relaxed_in": "r²SCAN", "starting_structure": "a measured one from the Crystallography Open Database"}, "ground_state": {"method": "r²SCAN", "program": "dft", "energy_above_hull_meV_per_atom": 13, "magnetic_order": "none"}, "notes_on_the_results": {"notes": ["Two bands meet at the valence top.", "The gap of these bands, 0.61 eV, is well under HSE06's with spin–orbit coupling, 1.34, so a light band's mass is probably too light.", "The remaining notes are on the crystal's structure and ground state.", "Another structure of this formula, one from Alexandria in space group Cmcm, lies 8 meV per atom below the crystal."], "on_the_method": {"known_error": "These bands' gap is far from HSE06's, which our tests don't cover, and a light band's mass can then be off by a factor of two or more."}}, "run_times": {"this_property": ["r²SCAN single point with band energies, 4 runs (6 atoms, 256 k-points): from 8 s (bands at 42 k-points) to 16 s (bands at 101 k-points) on 4 vCPUs (AMD EPYC), summing to 43 s.", "r²SCAN single point with band energies, 2 runs (6 atoms, 256 k-points, bands at 320 k-points): 8 to 9 s each on 16 vCPUs.", "BoltzTraP2, band interpolation and Boltzmann transport (6 atoms, 5 bands, 227 irreducible k-points): 29 s on 4 vCPUs (AMD EPYC).", "Together these used 9.3 vCPU-minutes."]}}